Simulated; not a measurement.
{"formula": "MnI2·2H2O", "space_group": "C2/m", "property": "relaxed structure and formation energy", "method": {"name": "r²SCAN+U+rVV10 (U = 1.7 eV on Mn)", "program": "dft", "known_error": "On molecular and organic crystals with hydrogen in our tests, none with a Hubbard U, it put 14 formation energies 0.1 eV per atom below their measured enthalpies, and made volumes 5% too small, on average. Its competing phases and elements may have used any of our builds. Put on one zero, their energies agreed within 0.13 meV per atom in nine of ten, but about one magnetic run in fifty ended in another state."}, "notes": ["The values with spin–orbit coupling rest on a further run, with no atom moved and the spins started along c. All the others leave it out.", "The hull is built from a list of measured and predicted phases of these elements, in the same method. Most of those were relaxed by a learned potential and then loosely by DFT, which in a few left the potential's cell as it was.", "The energies of the metals with a U, and of O₂, F₂ and Cl₂, each have a shift that is fitted to measured formation enthalpies.", "The formation energy leaves out zero-point energy, which matters with so much hydrogen.", "Our list of phases has no other structure of this formula, so none was compared.", "Its gap is called direct or indirect in the zone of the magnetic cell, which is twice as large as the crystal's primitive cell and folds its bands.", "In our tests on oxides of divalent Mn or Ni, the gap in r²SCAN with a U was mostly too narrow, by up to 1.8 eV.", "r²SCAN+U+rVV10 can choose the wrong magnetic order, or give one to a crystal that really has none."], "structure": {"cell": {"a": 8.277, "b": 9.187, "c": 4.163, "beta": 98.49}, "sites": [["Mn", "2a", 0, 0, 0], ["O", "4g", 0, 0.2302, 0], ["H", "8j", 0.0741, 0.293, 0.1414], ["I", "4i", 0.2522, 0, 0.5614]], "relaxed_in": "r²SCAN+U+rVV10 (U = 1.7 eV on Mn)", "before_relaxation": {"source": "a calculated one, made by putting other elements into a structure from the Materials Project or the Crystallography Open Database and relaxing it with the learned potential PET-OMat", "space_group": "C2/m", "cell": {"a": 8.566, "b": 9.627, "c": 4.203, "beta": 103.61}, "sites": [["Mn", "2a", 0, 0, 0], ["O", "4g", 0, 0.2253, 0], ["H", "8j", 0.0809, 0.2866, 0.1364], ["I", "4i", 0.2486, 0, 0.6081]]}}, "values": {"formation_energy_eV_per_atom": -1.014, "energy_above_hull_meV_per_atom": 0, "band_gap_eV": 3.66, "gap_is_direct": false, "least_direct_gap_eV": 3.68, "density_g_per_cm3": 3.66, "volume_Å3_per_atom": 17.39, "magnetic_order": "antiferromagnetic", "kind_of_order_is_decided_in_this_method": true, "net_moment_μB_per_formula_unit": 0.0, "formation_energy_with_spin_orbit_eV_per_atom": -1.007, "band_gap_with_spin_orbit_eV": 3.59, "dimensions_of_bonding": 1, "is_polar": false, "nearest_neighbours_Å": {"O–H": 0.97, "Mn–O": 2.11, "H–I": 2.59}, "neighbours": {"Mn": "2 O at 2.11 Å (180° apart) and 4 I (2 at 2.89 and 2 at 2.97 Å) [MnO₂I₄ octahedron]", "O": "2 H at 0.97 Å (107° apart) and 1 Mn at 2.11 Å", "H": "1 O at 0.97 Å, facing 1 I at 2.59 Å (O–H···I 169°)", "I": "2 H at 2.59 Å (bonded to other atoms) and 2 Mn at 2.89 and 2.97 Å (Mn–I–Mn 90°)"}, "lowest_mixture_of_other_formulas": [{"formula": "H2O", "space_group": "R-3", "share_of_atoms": 0.667, "formation_energy_eV_per_atom": -1.085, "structure_is_from": "the Materials Project"}, {"formula": "MnI2", "space_group": "P-3m1", "share_of_atoms": 0.333, "formation_energy_eV_per_atom": -0.848, "structure_is_from": "the Materials Project"}], "energy_above_that_mixture_meV_per_atom": -8}, "measured": ["Measured on MnI2(H2O)2 (phase not stated): formation enthalpy -194.5 kcal/mol, or -0.9371 eV/atom (298 K).", "Measured on MnI2(H2O)2 (phase not stated): formation enthalpy -194.5 kcal/mol (298 K)."], "notes_on_the_results": {"notes": ["DFT reaches this structure both by itself and after a learned potential has taken the relaxation's first steps. No distortion of lower symmetry was looked for, except any that an order of spins or orbitals brings, so the crystal may be unstable against one.", "Through its 2 O and 4 I, Mn shares edges with 2 Mn.", "The strongest bonds, judged by their lengths, form chains, and the shortest contact between those is H–I at 2.59 Å. Between atoms other than H it is O–I at 3.55 Å.", "The formation energy is relative to Mn's fitted energy, O₂'s fitted energy, H₂ molecules and solid I₂.", "The relaxed crystal is itself among the listed phases, one from our own calculations.", "Occupations of the d shells' natural orbitals, out of 1 for each spin, with U = 1.7 eV on Mn: Mn, majority 1.00 × 4, 0.98 and minority 0.10, 0.09, 0.03, 0.02 × 2."]}, "run_times": {"relaxation_and_ground_state": ["r²SCAN+U+rVV10 single point, 9 runs (spin-polarised): from 6 s (9 atoms, 48 k-points, light settings) to 12 s (9 atoms, 75 k-points) on 4 vCPUs (AMD EPYC), summing to 83 s.", "r²SCAN+U+rVV10 single point, 2 runs (18 atoms, 24 k-points, spin-polarised, light settings): 5 to 6 s each on 16 vCPUs (AMD EPYC).", "r²SCAN+U+rVV10 relaxation, 6 runs (spin-polarised): from 4 s (9 atoms, 75 k-points, 2 steps) to 19 s (18 atoms, 128 k-points, 4 steps) on 16 vCPUs, summing to 69 s.", "r²SCAN+U+rVV10 single point with band energies, 3 runs (18 atoms, spin-polarised): from 6 s (24 k-points, bands at 8 k-points) to 25 s (128 k-points, bands at 84 k-points) on 16 vCPUs (AMD EPYC), summing to 41 s.", "r²SCAN+U+rVV10+SOC single point with band energies (18 atoms, 24 k-points, bands at 8 k-points): 15 s on 16 vCPUs (AMD EPYC).", "Together these used 42 vCPU-minutes."]}}